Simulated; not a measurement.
{"formula": "Cs2Cr2USe6", "space_group": "C2/m", "property": "electric field gradients and quadrupole couplings", "method": {"name": "r²SCAN+rVV10", "program": "dft", "known_error": "In our tests on 74 crystals, none a known magnet or with a U, 83 quadrupole couplings lay typically 10% from the measured ones, but small ones can be far off, and in four salts with nearly degenerate d orbitals Fe's Mössbauer splittings were mostly 1.6 to 3 times too large."}, "notes": ["The gradients are for atoms at rest. Vzz is the tensor's principal value of largest size. A coupling is the size of eQVzz/h, for the isotope's tabulated quadrupole moment Q (Stone, IAEA, INDC(NDS)-0833, 2021). A site's number counts its element's sites in the structure's order.", "Spin–orbit coupling is left out, which can move the gradients at and beside U. In our tests it moved some heavy elements' by next to nothing, and Bi's in Bi₂Se₃ by over half.", "The gradients are those of the magnetic state, whose order, uneven filling of the orbitals or slight distortion can give a site a gradient or an asymmetry that the structure's symmetry forbids. Where it makes a site's atoms differ, the largest is given. An NQR line leaves out the hyperfine field of that order, which would split it.", "The remaining notes are on the crystal's structure and ground state.", "A partly filled 5f shell has several states in r²SCAN, and a calculation can end in one that is up to 0.1 eV per atom above the lowest, with another gap and another ranking of the magnetic orders.", "The ground state's moments on uranium are the spins alone, without the orbital moments that spin–orbit coupling brings. The real moments on uranium, and their order, may be quite different, or they may vanish.", "r²SCAN puts the filled 5f levels of uranium too high and the empty ones too low, so the real gap may be much wider than r²SCAN's.", "The ground state's band edges weren't searched for again with spin–orbit coupling, so its gap with that may be too wide. The ground state's two gaps alone don't show whether spin–orbit coupling has inverted the bands.", "With spin–orbit coupling a gap in r²SCAN+rVV10 is usually too narrow, unless the bands are inverted, so it needn't be nearer the real one than the gap without.", "r²SCAN+rVV10 can choose the wrong magnetic order, or give one to a crystal that really has none."], "structure": {"cell": {"a": 6.642, "b": 11.573, "c": 8.699, "beta": 103.66}, "sites": [["Cs", "4g", 0, 0.1626, 0], ["Cr", "4h", 0, 0.3338, 0.5], ["U", "2c", 0, 0, 0.5], ["Se", "4i", 0.3106, 0, 0.3236], ["Se", "8j", 0.2339, 0.1793, 0.6721]], "relaxed_in": "r²SCAN+rVV10", "starting_structure": "a calculated one from the Alexandria database"}, "values": {"sites": {"Cs": {"Vzz_1e21_V_per_m2": -15.2, "asymmetry": 0.1, "isotope": "133Cs", "quadrupole_coupling_size_MHz": 1.26, "highest_NQR_line_MHz": 0.269}, "Cr": {"Vzz_1e21_V_per_m2": -0.68, "asymmetry": 0.19, "Vzz_axis": "at 53° to its shortest bond (to Se)", "isotope": "53Cr", "quadrupole_coupling_size_MHz": 2.48, "highest_NQR_line_MHz": 1.25}, "U": {"Vzz_1e21_V_per_m2": null}, "Se1": {"Vzz_1e21_V_per_m2": -13.4, "asymmetry": 0.39}, "Se2": {"Vzz_1e21_V_per_m2": -12.1, "asymmetry": 0.4}}}, "ground_state": {"method": "r²SCAN+rVV10", "program": "dft", "energy_above_hull_meV_per_atom": 19, "magnetic_order": "antiferromagnetic"}, "notes_on_the_results": {"notes": ["In 10²¹ V/m², Vzz comes out as +10.9 (asymmetry 0.41) at U. That isn't given as a value, since the f shell may be partly filled, and this calculation can't be relied on for which of its orbitals are filled.", "By Löwdin's projections, Cr's d orbitals hold 4.70 electrons, and dxy + dx²−y² − (dxz + dyz)/2 − dz² is −0.01, with z along the axis of Vzz. These counts move charge from anions to cations, so they compare only between sites with like neighbours, and to about 0.03 electron. A positive imbalance makes Vzz more positive, but uneven p orbitals, which aren't counted, often outweigh it."]}, "run_times": {"this_property": ["r²SCAN+rVV10 single point with electric field gradients, 3 runs (22 atoms, 72 k-points, spin-polarised): 3.3 to 18 min each on 16 vCPUs (Intel Xeon), summing to 24 min.", "r²SCAN+rVV10 single point (22 atoms, 72 k-points, spin-polarised): 3.0 min on 16 vCPUs (AMD EPYC).", "Together these used 7.3 vCPU-hours."]}}